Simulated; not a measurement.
{"formula": "Be2SnGeAs4", "space_group": "I-4", "property": "point defect", "of": {"defect": "Fe on Sn's site"}, "method": {"name": "r²SCAN supercell at one k-point, searched from several starting structures in PBEsol, corrected for its size, and set against HSE06's band edges", "program": "VASP 6.6.1, with our DFT code for the band edges and the permittivity, and pydefect 0.10.1 for the correction", "known_error": "Twenty-nine levels of Ti to Cu, nearly all in tetrahedral semiconductors, were 0.2 eV from measured ones on average, but both in gaps of over 3.5 eV were 0.8 too high; formation energies were 0.5 eV off for Schottky and Frenkel pairs, nearly all in halides, and a like calculation of neutral oxygen vacancies was 0.8 eV off."}, "notes": ["Charges from +2 to −4 were calculated, in a supercell of 48 atoms whose images lie 10.3 Å apart. There, at one mean-value k-point, away from Γ, VASP relaxed 31 defect structures with PBEsol, and then, with r²SCAN, the best at each charge that the defect held. A relaxation stops, often at its first step in the second functional, once it is predicted to gain under 4 meV more in the first or 8 meV in the second, and that gain is counted. One that runs out of steps may have up to 50 meV left. The size correction (after Kumagai and Oba) uses a static permittivity of 12.8 to 12.9 by axis.", "The remaining notes are on the crystal's structure and ground state.", "With spin–orbit coupling a gap in r²SCAN is usually too narrow, so it needn't be nearer the real one than the gap without."], "caution": "Some of these results are doubtful; see the notes after them.", "structure": {"cell": {"a": 5.509, "c": 11.079}, "sites": [["Be", "2a", 0, 0, 0], ["Be", "2c", 0, 0.5, 0.25], ["Sn", "2b", 0, 0, 0.5], ["Ge", "2d", 0, 0.5, 0.75], ["As", "8g", 0.21, 0.2363, 0.1298]], "relaxed_in": "r²SCAN", "starting_structure": "a calculated one from the Open Quantum Materials Database"}, "values": {"host_band_gap_eV": 1.3, "stable_charges": [0, -1, -2], "further_charges_may_be_stable": true, "transition_levels": [{"charges": "0/-1", "above_valence_band_eV": null, "below_conduction_band_eV": null}, {"charges": "-1/-2", "above_valence_band_eV": 1.02, "below_conduction_band_eV": 0.28}], "formation_energy_with_fermi_level_at_valence_band_top_eV": {"0": null, "-1": 1.53, "-2": 2.55, "-3": 4.39}, "formation_energy_with_fermi_level_in_mid_gap_eV": 0.88, "growth_for_these_energies": {"favours_the_defect": "most", "chemical_potentials_from_elements_at_0_K_eV": {"Fe": -0.03, "Sn": -0.29}, "in_equilibrium_with": ["the phases into which the crystal would decompose, in its place", "solid BeGeAs₂ from the Materials Project", "solid BeAs₂ (structure by analogy)", "solid Fe₉Ge (structure by analogy)"]}, "unpaired_electrons": {"-1": 5, "-2": 4}, "capture_of_a_carrier": {"charge_before": -2, "captures": "hole", "zero_phonon_line_eV": 1.02, "relaxation_energy_eV": 0.04, "mean_phonon_energy_meV": null, "huang_rhys_factor": null, "classical_barrier_to_nonradiative_capture_eV": null, "emission_peak_if_radiative_eV": 0.98, "emission_width_at_300_K_eV": 0.11}}, "ground_state": {"method": "r²SCAN", "program": "our DFT code", "energy_above_hull_meV_per_atom": 11, "magnetic_order": "none"}, "notes_on_the_results": {"notes": ["Aligned by the mean electrostatic potential, HSE06's valence-band top lies 0.19 eV below r²SCAN's, and its conduction-band bottom 0.17 eV above r²SCAN's, whose gap is 0.94 eV with the supercell's settings. These values leave out spin–orbit coupling, which narrows the ground state's gap by 0.10 eV. Unless it is said below, a deep level stays put while those edges move, so its depth changes by that edge's shift.", "The level (0/−1) isn't given: a further hole may well be held like the one before it, but this method can't show how deeply. It isn't known whether the defect can turn positive.", "At a charge of −2, with four unpaired electrons and 92% of the atoms' spin on one Fe, it has 4 As at 2.42 Å, where Sn had 4 As at 2.59 Å. At a charge of −1, with five unpaired electrons and 84% of the atoms' spin on one Fe, it has 4 As at 2.45 Å, where Sn had 4 As at 2.59 Å.", "These energies put the crystal 11 meV per atom above its competing phases of other formulas, which is within the functional's error, so it is taken as level with them, which narrows the chemical potentials' range or fixes them.", "At a charge of −2 the defect can capture a hole from the valence-band top, which frees 1.02 eV. The atoms then move, by 1.0 amu^½ Å in mass-weighted distance, and give 0.04 eV to phonons, so the emission peaks at 0.98 eV. They relax too little within the cell for the phonons' energy to be told from noise, but by a classical estimate the band is 0.11 eV wide at half its height at 300 K. As it came, that energy is 35 meV, for a Huang–Rhys factor of 1.3, which is only for information. The two states' parabolas cross 5.3 eV up, which is the classical barrier to capture without light. Any error in HSE06's gap passes into these energies. This isn't the light of a transition within Fe's own d or f shells, which wasn't calculated. With so little relaxation the barrier can't be told from noise either. In our tests in GaN, this method's emission peaks were 0.15 to 0.9 eV too low.", "Where Fe has a partly filled d or f shell, its levels are less sure, since r²SCAN misplaces such a shell. That near the conduction-band bottom, and at so high a charge, (−1/−2) may not lie in the gap at all, given the error of the correction for the cell's size.", "These further numbers aren't settled. By r²SCAN's own states, at +2, +1, 0, −1, −2, −3 and −4, (0/−1) lies 0.03 eV inside the valence band. A carrier in a wide orbital is counted from its band edge there, and moves with it from r²SCAN to HSE06. The energy of so spread a hole depends on the cell. At its one k-point, the perfect crystal's highest filled level lies 0.58 eV below the valence-band top.", "These numbers aren't settled, and are only for information. With the Fermi level at the valence-band top, the formation energy came out at 1.50 eV or less at a charge of 0. A bound isn't a run's energy, but that of the next charge with a weakly bound carrier added.", "With the Fermi level at the valence-band top, the formation energy is 2.79 eV at a charge of +2, 1.84 eV at +1 and 6.52 eV at −4. By these runs those charges are never stable, and in a larger cell the defect may not keep them.", "With the Fermi level less than 0.03 eV below the conduction-band bottom its energy is below zero, so it would form until it had pushed the Fermi level back.", "The size correction reaches 1.9 eV, so the energy at a charge of −3 is less sure. Only the nearest neighbours are listed, so longer bonds may be left out.", "The remaining notes are on the crystal's structure and ground state.", "At its size, the gap in r²SCAN is typically 20 to 40% too narrow, by our tests, and can be under half the real one."]}, "run_times": {"this_property": ["Our DFT code, r²SCAN single point (8 atoms, 4×4×4 k-mesh): 7 s on 4 vCPUs (AMD EPYC).", "Our DFT code, HSE06 single point with band energies (8 atoms, 5×5×5 k-mesh, bands at 2 k-points): 60 s on 16 vCPUs (AMD EPYC).", "Our DFT code, r²SCAN single point with band energies (8 atoms, 128 k-points, bands at 4 k-points): 23 s on 4 vCPUs (Intel Xeon).", "Our DFT code, r²SCAN DFPT Γ-point phonons, permittivity and Born charges with their ground state (8 atoms, 128 k-points, 432-point k-mesh for the density and further k-points of its own for the field's response): 59 s on 16 vCPUs (AMD EPYC).", "pydefect, finite-size charge corrections, 35 runs: 2 to 3 s each on 4 vCPUs, summing to 79 s.", "Its runs, timed or not, include those on the perfect crystal, and any on an element, but not those behind its hull of competing phases."]}}